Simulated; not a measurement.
{"formula": "Nb2IrSi2", "space_group": "P4/mbm", "property": "orbital make-up of the electronic states", "method": {"name": "r²SCAN, with Löwdin's projections of the states", "program": "our DFT code", "known_error": "In our tests on 61 crystals, our DFT code and VASP agreed within 0.05 eV on a centre and 1 point on a share nine times in ten, but another choice of orbitals often changes a share by 10 to 60% of itself, and typically moves a centre by 0.1 eV, or by 0.3 for an early metal's d and 0.7 for a metal's p."}, "notes": ["Our DFT code projects the states on free atoms' orbitals, made orthogonal by Löwdin's method, and our own script averages over energy, so counts and shares are approximate.", "A shell's centre is the mean energy of the middle 80% of its filled states, over all its element's atoms, and its marks are the means around their 10% and 90% points. Its count includes its share of the bonds, so a formally empty shell has one too.", "Energies are from the Fermi level, and states are counted down to −12 eV, or −17 for Nb 4d and Si 3p. A shell may have gaps between its marks, so its centre is a mean and needn't be a level. Weight in a distant band can pull a mark far out, and the centre too.", "Densities of states are of both spins, and are converged to about 5%, except beside narrow peaks and in dips. Those at the Fermi level are averaged over about 0.1 eV, so beside a steep edge they take in its tail.", "The rest of the states lies in shells that aren't named, such as most elements' outer s, or in no orbital, as between the atoms. Most metals' empty p shells aren't projected on, so their neighbours' counts and shares take in part of that weight.", "These states are calculated without spin–orbit coupling, which would split Ir 5d."], "values": {"filled_shells": {"Nb 4d": {"electrons_per_atom": 4.4, "centre_eV": -2.84, "lower_mark_eV": -6.8, "upper_mark_eV": -0.4}, "Ir 5d": {"electrons_per_atom": 8.0, "centre_eV": -3.97, "lower_mark_eV": -6.5, "upper_mark_eV": -1.7}, "Si 3p": {"electrons_per_atom": 2.8, "centre_eV": -4.75, "lower_mark_eV": -8.2, "upper_mark_eV": -2.2}}, "states_at_the_fermi_level_per_eV_per_atom": 0.89, "mean_states_per_eV_per_atom_in_ranges_from_the_fermi_level": {"−1.5 to 0 eV": 0.45, "−0.3 to 0 eV": 0.7, "0 to 0.3 eV": 0.72, "0 to 1.5 eV": 0.58}, "shares_at_the_fermi_level_percent": {"Nb 4d": 74, "Ir 5d": 16, "Si 3p": 5, "the rest": 5}, "states_at_the_fermi_level_per_eV_per_atom_of_its_element": {"Nb 4d": 1.65, "Ir 5d": 0.7, "Si 3p": 0.11}}, "structure": {"cell": {"a": 6.108, "c": 4.048}, "sites": [["Nb", "4g", 0.1653, 0.6653, 0], ["Ir", "2b", 0, 0, 0.5], ["Si", "4h", 0.3648, 0.8648, 0.5]], "relaxed_in": "r²SCAN", "starting_structure": "a calculated one from the Alexandria database"}, "ground_state": {"method": "r²SCAN", "program": "our DFT code", "energy_above_hull_meV_per_atom": 96, "magnetic_order": "none"}, "notes_on_the_results": {"notes": ["Within 1.5 eV of the Fermi level the density of states, per eV and atom and averaged over about 0.1 eV, is highest (0.92) at +0.05 eV. It stays above half of that from −0.28 to +0.23 eV. Within 1.5 eV of the Fermi level it is lowest (0.23) at −0.45 eV."]}, "run_times": {"this_property": ["Our DFT code, r²SCAN single point with density of states (10 atoms, 324 k-points, 1,936-point k-mesh for the density of states): 16 s on 16 vCPUs (Intel Xeon)."]}}